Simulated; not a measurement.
{"formula": "Ca3TeO6", "space_group": "P2_1/c", "property": "point defect", "of": {"defect": "Te on Ca's site", "site": ["Ca", "2a", 0, 0, 0]}, "method": {"name": "HSE06 supercell at one k-point, with the atoms held where r²SCAN left them after a search in PBEsol, and corrected for its size", "program": "VASP 6.6.1, with our DFT code for the band gap and the permittivities, and pydefect 0.10.1 for the correction", "known_error": "This sort of defect wasn't checked systematically, but donors' levels deeper than 0.1 eV were 0.3 eV from measured ones on average, and anion vacancies' 0.5 eV."}, "notes": ["Only the nearest neighbours are listed, so longer bonds may be left out.", "The remaining notes are on the crystal's structure and ground state.", "The gap in r²SCAN is typically 20 to 30% too narrow, by our tests."], "caution": "Some of these results are doubtful; see the notes after them.", "structure": {"cell": {"a": 5.566, "b": 5.812, "c": 9.742, "beta": 124.55}, "sites": [["Ca", "2a", 0, 0, 0], ["Ca", "4e", 0.2288, 0.0549, 0.745], ["Te", "2d", 0.5, 0, 0.5], ["O", "4e", 0.1689, 0.1784, 0.4505], ["O", "4e", 0.26, 0.7258, 0.43], ["O", "4e", 0.3885, 0.0542, 0.2752]], "relaxed_in": "r²SCAN", "starting_structure": "a calculated one from the Materials Project"}, "values": {"host_band_gap_eV": 5.45, "stable_charges": null, "transition_levels": [{"charges": "+4/+2", "above_valence_band_eV": 1.66, "below_conduction_band_eV": 3.79}, {"charges": "+2/0", "above_valence_band_eV": 3.56, "below_conduction_band_eV": 1.9}, {"charges": "0/-2", "above_valence_band_eV": 3.81, "below_conduction_band_eV": 1.65}, {"charges": "-2/-4", "above_valence_band_eV": null, "below_conduction_band_eV": null}]}, "ground_state": {"method": "r²SCAN", "program": "our DFT code", "energy_above_hull_meV_per_atom": 0, "magnetic_order": "none"}, "notes_on_the_results": {"notes": ["Charges from +4 to −4 were calculated, in a supercell of 80 atoms whose images lie 11.1 Å apart. There, at one mean-value k-point, away from Γ, VASP relaxed 36 defect structures with PBEsol, and then, with r²SCAN, the best at each charge that the defect held. A relaxation stops, often at its first step in the second functional, once it is predicted to gain under 4 meV more in the first or 8 meV in the second, and that gain is counted. One that runs out of steps may have up to 50 meV left. The size correction (after Kumagai and Oba) uses a static permittivity of 11.5 to 17.8 by axis. Of two sites it is on the one that is lowest at a charge of +4, by 1.60 eV in PBEsol. Its other charges were started only there, and on another site its levels may differ.", "VASP then ran HSE06 on nine of the defect's structures and on the perfect cell, with the atoms held. Those are the states that were stable in r²SCAN or might become so, and the hybrid hasn't tested any other charge. The valence-band top is the perfect cell's highest level, moved by r²SCAN's step from its k-point to the true top, and the gap of 5.5 eV is HSE06's by our DFT code. These values leave out spin–orbit coupling, which hardly changes the ground state's gap.", "The study in r²SCAN has these doubts. At a charge of −4, but for the move of the conduction-band bottom to HSE06's, electrons are bound hardly more deeply than in the perfect crystal, if at all, and may lie on the host. So that charge isn't counted. Whether a charge more negative than −2 is stable isn't known, since that turns on an energy that this method can't give. The hybrid ran only on its structures, so a level beside a charge of −4 isn't settled here either.", "As the Fermi level rises through the gap, the defect's charge seems to go from +4 to +2, then 0, then −2, then −4. (+4/+2) lies 1.66 eV above the valence-band top and 3.79 eV below the conduction-band bottom. It takes more than one electron at once (negative U), and there the charge +3 lies 0.36 eV higher. (+2/0) lies 3.56 eV above the valence-band top and 1.90 eV below the conduction-band bottom. It takes more than one electron at once, but there the charge +1 lies 0.10 eV higher, so near that a negative U isn't shown. (0/−2) lies 3.81 eV above the valence-band top and 1.65 eV below the conduction-band bottom. It takes more than one electron at once (negative U), and there the charge −1 lies 0.17 eV higher. (−2/−4) isn't settled, and came out 4.48 eV above the valence-band top and 0.98 eV below the conduction-band bottom. It takes more than one electron at once (negative U), and there the charge −3 lies 0.20 eV higher.", "Counting from the valence-band top, the study from r²SCAN's energies, in the same gap, has (+4/+2) at 1.74 eV; (+2/0) at 3.61 eV; (0/−2) at 3.83 eV; (−2/−4) at 4.55 eV. Not all of that study's levels are settled.", "At a charge of +4, it has 6 O at 1.97 Å, where Ca had 6 O at 2.26 to 2.32 Å. At a charge of +2, it has 6 O at 2.16 to 2.25 Å, where Ca had 6 O at 2.26 to 2.32 Å. At a charge of 0, it has 6 O at 1.83 to 2.38 Å, where Ca had 6 O at 2.26 to 2.32 Å. At a charge of −2, it has 5 O at 1.85 to 2.34 Å, where Ca had 6 O at 2.26 to 2.32 Å (of which 1 O is now 2.74 Å away), and 2 O atoms have moved 0.8 to 1.0 Å off their sites. At a charge of −4, it has 4 O at 1.88 to 2.29 Å, where Ca had 6 O at 2.26 to 2.32 Å (of which 2 O are now 2.56 to 2.59 Å away), and 3 O atoms have moved 0.6 to 0.8 Å towards the defect's site.", "HSE06 often makes so wide a gap too narrow, by a few tenths of an eV or, in the widest, by over 2 eV, so levels may lie further from one edge or both than is given, and one just inside the true gap may be missed.", "Another form of this crystal is 2 meV per atom lower, so this one may be unstable to a distortion that this supercell can't hold."]}, "run_times": {"this_property": ["Our DFT code, r²SCAN single point (20 atoms, 36 k-points): 16 s on 4 vCPUs (AMD EPYC).", "Our DFT code, HSE06 single point with band energies (20 atoms, 24 k-points, bands at 5 k-points): 96 s on 16 vCPUs (AMD EPYC).", "Our DFT code, r²SCAN single point with band energies (20 atoms, 72 k-points, bands at 4 k-points): 18 s on 4 vCPUs (AMD EPYC).", "Our DFT code, r²SCAN DFPT Γ-point phonons, permittivity and Born charges with their ground state (20 atoms, 36 k-points, further k-points of its own for the field's response): 42 s on 16 vCPUs (AMD EPYC).", "pydefect, finite-size charge corrections, 47 runs: 2 to 5 s each on 4 vCPUs, summing to 2.0 min.", "Its runs, timed or not, include those on the perfect crystal, and the semilocal search for the defect's structures."]}}